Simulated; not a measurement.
{"formula": "BaRh5As2", "space_group": "Immm", "property": "electric field gradients and quadrupole couplings", "method": {"name": "r²SCAN", "program": "dft", "known_error": "In our tests on 74 crystals, 83 quadrupole couplings of various elements lay typically 10% from the measured ones, and within 25% four times in five, though small ones can be far off."}, "notes": ["The gradients are for atoms at rest. Vzz is the tensor's principal value of largest size. A coupling is the size of eQVzz/h, for the isotope's tabulated quadrupole moment Q (Stone, IAEA, INDC(NDS)-0833, 2021). A site's number counts its element's sites in the structure's order."], "caution": "Some of these results are doubtful; see the notes after them.", "structure": {"cell": {"a": 3.974, "b": 7.027, "c": 9.984}, "sites": [["Ba", "2a", 0, 0, 0], ["Rh", "2d", 0.5, 0, 0.5], ["Rh", "8l", 0, 0.1924, 0.3464], ["As", "4j", 0.5, 0, 0.2643]], "relaxed_in": "r²SCAN", "starting_structure": "a guess, made by putting other elements into a known structure and scaling its cell"}, "values": {"sites": {"Ba": {"Vzz_1e21_V_per_m2": 4.76, "asymmetry": 0.07, "isotope": "137Ba", "quadrupole_coupling_size_MHz": 27.2, "highest_NQR_line_MHz": 13.6}, "Rh1": {"Vzz_1e21_V_per_m2": -3.77, "asymmetry": 0.55}, "Rh2": {"Vzz_1e21_V_per_m2": -3.14, "asymmetry": 0.58}, "As": {"Vzz_1e21_V_per_m2": 9.71, "asymmetry": 0.24, "Vzz_axis": "along a", "isotope": "75As", "quadrupole_coupling_size_MHz": 73.0, "highest_NQR_line_MHz": 36.8}}}, "ground_state": {"method": "r²SCAN", "program": "dft", "energy_above_hull_meV_per_atom": 62, "magnetic_order": "none"}, "notes_on_the_results": {"notes": ["By Löwdin's projections, As's p orbital along the axis of Vzz holds 1.06 electrons, and the two across it 1.17 each on average. These counts move charge from anions to cations, so they compare only between sites with like neighbours, and to about 0.03 electron. In our tests an imbalance of under 0.2 electron followed the gradient poorly.", "At Ba, Rh1 and Rh2, a coarser mesh of k-points may change the gradient by up to a quarter, or by 0.04 × 10²¹ V/m² where it is small."]}, "run_times": {"this_property": ["r²SCAN single point with electric field gradients, 2 runs (8 atoms): 14 s (1,536 k-points) and 29 s (3,600 k-points) on 16 vCPUs (AMD EPYC).", "r²SCAN single point (8 atoms, 640 k-points): 21 s on 4 vCPUs (AMD EPYC).", "Together these used 13 vCPU-minutes."]}}